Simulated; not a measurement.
{"fragment": "B", "formula": "B", "covered_by": "B*, 24 in the cell, or 23.8 a nm²", "face": "Rh(111)", "about": "Part of a network of reactions for the thermal atomic layer deposition of Rh on itself. The slab was cut from the crystal at rev-vdW-DF2's lattice (a = 3.811 Å), and is 6.6 Å thick, with its lowest 50% of atoms held. In rev-vdW-DF2's tests of this slab with Cl, CO and an adatom, a finer k-mesh than the energies' moved an energy of adsorption by up to 0.01 eV (0.6%), a wider cell (where the site was the same) by 0.04 eV (2.1%), and more held layers by 0.06 eV (3.0%), where the percentages are of those energies' mean size. The clean slab has no moment in rev-vdW-DF2, but r²SCAN+rVV10 has a magnetic state that is 3 meV an atom lower, which isn't used.", "method": "Plane-wave PAW DFT in our DFT code. rev-vdW-DF2 made the structures and vibrations, from starts that learned potentials proposed, and r²SCAN+rVV10, optB88-vdW and RPBE are single points on those structures. optB88-vdW is close kin to rev-vdW-DF2, so their agreement shows little. RPBE has no dispersion, so it binds large fragments too weakly, to the slab and to each other. A star marks what is adsorbed. Energies are electronic, with no zero-point energy unless they say so. PET-MAD ran with D3 dispersion. The slab is Rh64, with its lowest 32 atoms held, in a cell of 1.01 nm² by 22.5 Å, with a dipole correction. Its k-mesh is 2×2 shifted for structures and 3×3 shifted for energies, which are extrapolated from a Gaussian smearing of 0.2 eV. Each energy had a search for lower electronic states. rev-vdW-DF2's also tested for a magnet, and the other methods have spin only where it found one. In a bond or a structure the slab's atoms are marked (s) and the layer's (l), and z is from the slab's highest atom under the layer alone. Atoms count as bonded within 1.22 times the sum of their covalent radii plus 0.1 Å, and hollows of different stacking aren't told apart. Wavenumbers are with the slab held still, so by the reduced mass the stretch of a bond to one of its atoms is too low, by up to about half where that atom is much the lighter. The layer is held still too, so the stretch of a heavy atom's bond to one of its light atoms can be several times too low. The layer serves as the surface. Its atoms stay near their places in the lowest arrangement found in which all touch the slab, and none of the slab's moves by over about 1.8 Å. Each energy is taken against that layer alone. Whatever the equation names is added to the whole layer. Whether such a layer would form, or last at a process's temperature, isn't tested here.", "the_layer_alone_in_rev-vdW-DF2": {"copies_by_their_bonds": {"B to 3 Rh": 8, "B to 6 Rh": 6, "B to 4 Rh": 4, "B to 2 Rh": 3, "B to 5 Rh": 2, "B to 1 Rh": 1}, "contacts_of_bonding_length_between_copies": {"B–B": 23}, "copies_under_a_slab_atom": 8, "it_rebuilds_the_face": "It moves atoms of the slab by up to about 1.7 Å."}, "known_errors": ["Against 9 binding energies of H, O and small molecules on Ru, Rh and Ir, derived from measurements, the mean absolute error was 0.33 eV (29% of the mean size) in rev-vdW-DF2, 0.49 (43%) in r²SCAN+rVV10, 0.33 (29%) in optB88-vdW and 0.29 (25%) in RPBE. In rev-vdW-DF2, all of them were too strong. RPBE's error is mostly that of NH₃ and two alkanes, which it binds too weakly or not at all. In rev-vdW-DF2, 7 differences between them of over 0.2 eV (0.61 on average) were 25% off, and 100% had the right sign. So rev-vdW-DF2 missed our pass mark (0.2 eV and 25%, with differences under 50% off and 85% right in sign). Trends between faces are barely tested. No measured case had a halogen, a precursor or a large ligand, or was on Mo or a compound.", "No measured case had B, Si, P, a bare cluster or a C–C scission, and the error in an energy of formation grows with each atom.", "That check is of clean faces. Among spectators only two values were checked, water's binding among O on Ru and CO's barrier to burning among O on Rh (with 0.44 of a layer, against the measured 0.5), and the mean absolute error was 0.18 eV (20% of the mean size) in rev-vdW-DF2, 0.33 (37%) in r²SCAN+rVV10, 0.18 (21%) in optB88-vdW and 0.27 (30%) in RPBE. These are too few for a pass.", "A lower arrangement may exist. A fragment that is no step's reactant has seldom had such a start.", "Of 161 random states and tops on covered faces, a search twice as long from another seed found one lower by over 0.1 eV for 29 (18%), by 1.12 eV at most, and only a higher one for 25. It found one for 1 of the 2 that had none.", "In 14 random cases with no spin in the narrower cells, VASP's r²SCAN+rVV10 gave the saddles' heights over their two ends within 0.008 eV of this program's on average (1.0% of their mean size), and 0.04 eV at worst."], "search": "The learned potential PET-MAD relaxed 32 starts. Another learned potential relaxed the lowest again, with more starts. DFT relaxed 5 of the proposed structures.", "reaction": "BH3(g) → B* + 1.5 H2(g)", "its_energy_eV": {"covered": {"r²SCAN+rVV10": -1.99, "optB88-vdW": -1.77, "RPBE": -1.68, "signs": "agree"}, "clean": {"rev-vdW-DF2": -1.29, "r²SCAN+rVV10": -1.44, "optB88-vdW": -1.14, "RPBE": -0.96}}, "rise_from_the_clean_face_eV": {"r²SCAN+rVV10": -0.55, "optB88-vdW": -0.63, "RPBE": -0.73, "signs": "agree"}, "in_rev-vdW-DF2": {"bonded": "B to 1 B and 5 Rh", "bonded_on_the_clean_face": "B to 3 Rh", "bonds_to_the_slab_Å": {"B1–B(l)": [1.8], "B1–Rh(s)": [2.03, 2.07, 2.12, 2.21, 2.25]}, "bader_charge_e": 0.17, "work_function_eV": {"the_layer_alone": 5.31, "with_it": 5.38}, "structure_Å": "B1 0.00 0.00 -1.64; Rh(s) -0.11 0.89 -3.71; Rh(s) 2.06 -0.23 -1.55; Rh(s) 0.34 2.05 -1.22; Rh(s) -0.05 -2.02 -1.42; Rh(s) -1.73 -0.04 -0.27; B(l) -1.45 0.93 -2.16"}, "doubts": ["Some of these results are doubtful; see the notes after them."], "notes_on_the_results": {"doubts": ["B* moves distant atoms of the slab or the layer by up to 1.1 Å, so its energy may include a change of the face itself."]}, "run_times": ["a search for a fragment's layers with the learned potential PET-MAD (88 atoms): 3,239 s on 16 vCPUs (AMD EPYC).", "anneals by molecular dynamics, and relaxations with a learned potential, and not DFT (88 atoms): 125 s on one shared H100.", "relaxations with a learned potential, and not DFT, 2 runs (88 to 89 atoms): 2 to 7 s each on one shared H100.", "rev-vdW-DF2 relaxation of a slab in our DFT code, 10 runs (88 to 89 atoms): 64 to 339 s each on 16 vCPUs (AMD EPYC, Intel Xeon).", "rev-vdW-DF2 single point on a slab in our DFT code, with a search for lower electronic states, 3 runs (88 to 89 atoms): 32 to 364 s each on 16 vCPUs (AMD EPYC).", "a search for a fragment's poses with the learned potential PET-MAD (89 atoms): 354 s on 16 vCPUs (Intel Xeon).", "r²SCAN+rVV10 single point on a slab in our DFT code, with a search for lower electronic states, 2 runs (88 to 89 atoms): 109 to 154 s each on 16 vCPUs (AMD EPYC).", "optB88-vdW single point on a slab in our DFT code, with a search for lower electronic states, 2 runs (88 to 89 atoms): 54 to 95 s each on 16 vCPUs (AMD EPYC, Intel Xeon).", "RPBE single point on a slab in our DFT code, with a search for lower electronic states, 2 runs (88 to 89 atoms): 40 to 80 s each on 16 vCPUs (AMD EPYC, Intel Xeon).", "rev-vdW-DF2 force constants of an adsorbate by finite differences in our DFT code (89 atoms): 195 s on 16 vCPUs (Intel Xeon)."]}